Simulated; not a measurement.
{"formula": "Ti3Mn2Ag", "space_group": "P4/mmm", "property": "Bader charges", "method": {"name": "r²SCAN, with Bader's analysis of the density", "program": "our DFT code", "known_error": "In our tests on over 100 crystals, our DFT code's and VASP's mean charges of an element differed by 0.01 e in the median, and by about 0.3 e at most, in perchlorates, where our DFT code's match a calculation with all the electrons."}, "notes": ["Sites are numbered by element in the order of the structure's list, and are given only where an element's atoms differ by 0.05 e or more.", "A Bader charge is not an oxidation state: in a salt it's usually smaller, and in an alloy it also counts how the atoms share the space.", "Our own script averages the atoms' charges, and gives any maximum of the density on a bond between two like atoms of a non-metal or metalloid to those atoms.", "Electrons between the atoms, as in an electride, count as an atom's unless the density has a maximum there."], "structure": {"cell": {"a": 2.984, "c": 9.746}, "sites": [["Ti", "1a", 0, 0, 0], ["Ti", "2g", 0, 0, 0.2939], ["Mn", "2h", 0.5, 0.5, 0.1573], ["Ag", "1d", 0.5, 0.5, 0.5]], "relaxed_in": "r²SCAN", "starting_structure": "a calculated one from the Open Quantum Materials Database"}, "values": {"mean_charges_e": {"Ti": 1.15, "Mn": -1.28, "Ag": -0.89}, "charges_of_unlike_sites_e": {"Ti1": 1.2, "Ti2": 1.12}, "mean_basin_volumes_Å3": {"Ti": 10.6, "Mn": 16.7, "Ag": 21.5}}, "ground_state": {"method": "r²SCAN", "program": "our DFT code", "energy_above_hull_meV_per_atom": 21, "magnetic_order": "none"}, "run_times": {"this_property": ["Our DFT code, r²SCAN single point with Bader charges (6 atoms, 1,014 k-points): 15 s on 4 vCPUs (AMD EPYC)."]}}